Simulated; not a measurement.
{"material": "amorphous SiO₂/largely crystalline HfO₂ with an oxide layer of 50% C and 50% Gd", "family": "dipole layers between amorphous silica and largely crystalline hafnia", "design": {"dopant": "Gd", "codopant": "C", "share": 50}, "added_cations_1e14_per_cm2": {"C": 3.63, "Gd": 3.63}, "method": "Learned potentials made this structure. NEP89 quenched the two films, and PET-MAD relaxed them, and then, with every mass set to 25 u, melted the middle of the stack at 5000 K, held it at 3200 K for 4.5 ps, cooled it to 1400 K in 9 ps and then to 100 K, and relaxed it. r²SCAN in VASP at 420 eV (PAW, Γ point, dipole correction) then relaxed it for up to 12 steps, towards 0.12 eV/Å. Atoms tagged 0 stayed where the potentials put them, and those tagged 2 moved as one body. A threshold shift is the vacuum step of a blank, which is the same stack with a layer of HfO₂, less this stack's. The learned potential is poor for open 4f shells, so it melted Y in place of Gd, and only the DFT relaxation tells the two apart. There Gd is trivalent, with its 4f electrons held in the core, so their levels are left out of the gap. In trials with C alone, no chain of bonds joined the silica to the hafnia in 12 of 16 cells. The shift of such a cell is that of two separate faces with the oxide between them, and not of a bonded gate stack. About half of the carbon was free CO₂. Our DFT code has no PAW file of Eu, Gd or Yb with 4f in the core, so VASP calculated these cells. The undoped ones are our DFT code's.", "check_against_measurements": "This method missed its check: for six elements, differences between mean shifts were 0.32 V off, where 0.25 was allowed and predicting no change gives 0.44. That supports a large change's direction, and not its size. The other quantities are unchecked. No measured shift was compared for C. Measured with Gd alone, in other stacks: about −0.35 V from a cap of unknown dose, though +0.11 V without the gate's silicon overlayer (Caraveo-Frescas et al., Applied Physics Letters, 2012).", "limits": "There is no silicon channel, gate metal or fixed charge, and the layer was put at the interface by hand. The potentials have no explicit long-range electrostatics. PET-MAD's energies favour large dipoles more than r²SCAN's do, so it probably exaggerates differences between layers. The slab's free faces can set its gap. The melt's height is fixed by an assumed volume for each oxide, which the added thickness mostly repeats.", "note": "This is one small glass. Its step scatters from glass to glass by 0.6 to 1.2 V, depending on the layer, so only the mean of many is a prediction. A state's shares are of its weight inside VASP's PAW spheres, and another division would give other shares.", "zero_of_the_shifts": "The blank only adds HfO₂ to HfO₂, which should shift nothing, yet its vacuum step lies 0.26 ± 0.05 V from that of the stack with no layer, for an unknown cause. So the zero of these shifts is unsure by about that much, and those from the blank were mostly more negative than the measured ones.", "threshold_shift_of_all_cells_V": {"mean": -0.53, "standard_error": 0.09, "cells": 125, "mean_from_the_stack_with_no_layer": -0.276}, "r2SCAN": {"vacuum_step_hafnia_less_silica_eV": -1.126, "slab_gap_eV": 4.156, "highest_filled_state_shares": {"O": 0.92, "Si": 0.0, "Hf": 0.04, "C": 0.0, "Gd": 0.04}, "lowest_empty_state_shares": {"O": 0.17, "Si": 0.0, "Hf": 0.76, "C": 0.06, "Gd": 0.02}, "threshold_shift_V": -0.467, "largest_force_left_eV_per_angstrom": 0.302, "dopants": {"C": {"effective_coordination_number": 2.46, "oxygen_bond_angstrom": 1.229, "share_of_its_oxygens_on_Si": 0.0, "share_of_its_oxygens_on_Hf": 0.4}, "Gd": {"effective_coordination_number": 5.44, "oxygen_bond_angstrom": 2.321, "share_of_its_oxygens_on_Si": 0.12, "share_of_its_oxygens_on_Hf": 0.71}}, "Si_O_Si_bridges": 46, "oxygens_on_one_Si": 4, "O_O_bonds": 0}, "structure_from_the_learned_potentials": {"cell_angstrom": [10.5, 10.5, 30.0], "elements": "O O O Si O O Si O O Si Si Si O O Si Si O Si O Si O Si Si Si O O Si O Si O O O Si Si O O Si O O Si O O Si O O O O O O O O O O Si O Si Si O O Si O O O O O O O O Si O O O O O O O Hf Hf Hf Hf Hf Hf O Hf O Hf O O O O Hf O Hf O O O Hf O O Hf O O O O O O Hf Hf O O O O Hf Hf O O O O O O O O O O Hf O O O O O Hf Hf Hf Hf O Hf O Hf O O O O O Hf O O C O C O O O C C O O O Gd Gd O O O O Gd Gd O", "tags": "1001000010000011101111011111001000101000010000101111001100011000011101012112222121111112122211222211221111112121212121112122212122112222121212211111111111111111111111", "positions_angstrom": [[9.879, 9.734, 16.494], [1.394, 6.51, 7.552], [8.62, 4.161, 5.295], [9.614, 7.356, 11.07], [8.257, 10.079, 8.834], [5.277, 7.773, 5.766], [3.845, 8.242, 6.334], [9.301, 0.424, 6.733], [5.185, 8.47, 10.171], [4.896, 7.31, 9.045], [1.675, 0.043, 8.92], [8.517, 4.153, 8.423], [9.757, 8.275, 7.466], [2.667, 0.768, 7.883], [8.405, 10.006, 10.462], [6.937, 2.198, 11.223], [5.727, 2.304, 12.319], [6.628, 7.547, 6.62], [6.458, 5.42, 11.663], [3.462, 0.771, 11.116], [4.156, 1.765, 10.051], [7.231, 8.968, 14.054], [4.367, 3.67, 6.337], [5.028, 8.614, 11.798], [8.774, 9.3, 13.581], [2.758, 4.079, 17.374], [7.949, 4.918, 11.297], [9.74, 10.418, 11.319], [2.022, 5.938, 6.17], [6.277, 7.185, 8.187], [7.838, 5.44, 16.819], [3.202, 4.806, 6.203], [3.911, 0.792, 6.873], [8.727, 9.536, 7.384], [6.438, 2.727, 9.748], [3.847, 7.892, 7.938], [10.122, 9.573, 12.703], [3.892, 2.138, 5.915], [4.679, 3.568, 7.927], [0.535, 7.675, 8.273], [0.061, 2.708, 6.464], [8.043, 3.321, 11.711], [7.195, 4.681, 5.965], [7.486, 8.92, 6.553], [1.434, 8.998, 8.516], [0.747, 5.16, 5.453], [0.085, 8.098, 12.14], [3.81, 9.864, 6.092], [10.464, 7.092, 9.698], [7.343, 0.639, 11.038], [8.345, 8.373, 10.741], [3.136, 1.792, 12.375], [7.202, 4.192, 7.503], [10.064, 4.243, 6.114], [9.056, 5.99, 11.817], [4.874, 5.709, 11.48], [5.148, 2.332, 8.855], [7.341, 6.294, 5.904], [0.371, 0.977, 8.719], [4.303, 2.929, 12.78], [2.15, 0.145, 10.447], [2.702, 7.331, 5.58], [9.688, 4.899, 7.566], [8.979, 2.593, 8.539], [5.714, 4.137, 5.487], [4.096, 4.402, 12.108], [4.49, 7.108, 12.21], [8.221, 4.985, 9.723], [9.943, 1.676, 7.588], [6.319, 8.938, 12.68], [5.21, 1.019, 7.869], [4.141, 10.019, 11.912], [9.944, 0.928, 24.705], [2.92, 9.878, 21.072], [3.059, 6.973, 15.542], [1.195, 3.321, 22.689], [2.948, 4.738, 23.171], [1.195, 2.076, 24.277], [8.201, 7.32, 24.28], [4.266, 3.042, 16.328], [6.447, 4.74, 23.17], [8.171, 3.976, 20.528], [6.473, 10.0, 21.088], [7.891, 7.954, 19.6], [9.815, 9.923, 21.056], [2.844, 0.548, 18.519], [4.512, 9.596, 18.602], [8.206, 8.57, 22.698], [10.219, 4.015, 15.891], [1.197, 5.849, 22.89], [9.948, 9.985, 23.183], [1.198, 8.57, 22.697], [0.805, 3.038, 20.539], [9.871, 7.62, 19.298], [9.951, 8.617, 24.66], [2.946, 8.619, 24.653], [8.196, 2.074, 24.275], [2.944, 3.371, 24.646], [2.387, 9.019, 15.958], [6.231, 6.72, 16.366], [9.945, 3.37, 24.651], [4.696, 0.6, 22.886], [1.865, 6.078, 17.905], [1.448, 1.556, 19.451], [6.914, 2.227, 20.488], [7.079, 7.494, 14.747], [4.674, 9.048, 20.57], [4.991, 2.936, 20.606], [4.698, 5.853, 22.882], [3.156, 8.6, 13.945], [6.444, 3.37, 24.641], [8.021, 5.879, 19.618], [2.944, 9.987, 23.179], [8.21, 0.6, 20.548], [2.951, 6.176, 24.699], [6.271, 4.681, 21.126], [8.198, 0.597, 22.891], [6.01, 7.453, 20.405], [4.785, 6.404, 18.015], [3.42, 4.454, 20.788], [2.946, 0.93, 24.702], [5.493, 4.658, 16.152], [1.194, 0.598, 22.892], [4.694, 3.327, 22.687], [6.446, 9.988, 23.179], [9.558, 2.188, 20.624], [6.448, 6.177, 24.698], [5.013, 8.4, 16.46], [8.202, 3.321, 22.689], [8.199, 5.85, 22.887], [6.88, 3.806, 17.52], [4.798, 5.893, 19.936], [4.695, 2.076, 24.271], [4.699, 7.323, 24.277], [9.947, 6.175, 24.703], [9.948, 4.736, 23.175], [10.043, 4.648, 21.037], [1.198, 7.322, 24.281], [10.189, 7.446, 16.344], [6.449, 8.619, 24.651], [1.943, 9.232, 18.471], [4.697, 8.575, 22.695], [6.444, 0.93, 24.699], [3.416, 7.894, 17.647], [7.28, 7.891, 17.733], [4.186, 1.523, 19.61], [2.875, 8.132, 15.082], [6.809, 10.109, 15.1], [10.041, 8.6, 16.422], [5.437, 4.038, 18.885], [7.903, 10.092, 18.899], [8.566, 3.573, 18.568], [1.928, 4.816, 18.002], [0.352, 3.211, 15.354], [3.406, 7.43, 19.949], [4.06, 2.854, 14.378], [5.964, 2.095, 16.876], [2.596, 0.233, 14.414], [1.041, 8.655, 20.371], [0.981, 2.408, 14.811], [3.16, 1.253, 16.622], [4.524, 5.954, 9.88], [0.768, 10.311, 13.542], [9.617, 5.712, 18.149], [6.354, 10.037, 17.161], [0.985, 4.247, 18.726]]}, "structure_after_r2SCAN": {"cell_angstrom": [10.5, 10.5, 30.0], "elements": "O O O Si O O Si O O Si Si Si O O Si Si O Si O Si O Si Si Si O O Si O Si O O O Si Si O O Si O O Si O O Si O O O O O O O O O O Si O Si Si O O Si O O O O O O O O Si O O O O O O O Hf Hf Hf Hf Hf Hf O Hf O Hf O O O O Hf O Hf O O O Hf O O Hf O O O O O O Hf Hf O O O O Hf Hf O O O O O O O O O O Hf O O O O O Hf Hf Hf Hf O Hf O Hf O O O O O Hf O O C O C O O O C C O O O Gd Gd O O O O Gd Gd O", "tags": "1001000010000011101111011111001000101000010000101111001100011000011101012112222121111112122211222211221111112121212121112122212122112222121212211111111111111111111111", "positions_angstrom": [[10.168, 10.302, 16.325], [1.394, 6.51, 7.552], [8.62, 4.161, 5.295], [9.673, 7.407, 11.092], [8.257, 10.079, 8.834], [5.277, 7.773, 5.766], [3.845, 8.242, 6.334], [9.301, 0.424, 6.733], [5.24, 8.479, 10.128], [4.896, 7.31, 9.045], [1.675, 0.043, 8.92], [8.517, 4.153, 8.423], [9.757, 8.275, 7.466], [2.667, 0.768, 7.883], [8.473, 10.05, 10.452], [6.981, 2.242, 11.223], [5.751, 2.367, 12.296], [6.628, 7.547, 6.62], [6.487, 5.511, 11.636], [3.448, 0.873, 11.075], [4.081, 1.912, 10.018], [7.311, 9.292, 13.906], [4.367, 3.67, 6.337], [5.084, 8.736, 11.743], [8.876, 9.536, 13.484], [2.857, 4.584, 17.226], [7.972, 4.984, 11.288], [9.876, 10.454, 11.196], [2.022, 5.938, 6.17], [6.277, 7.185, 8.187], [7.838, 5.906, 16.609], [3.202, 4.806, 6.203], [3.911, 0.792, 6.873], [8.727, 9.536, 7.384], [6.451, 2.704, 9.739], [3.847, 7.892, 7.938], [10.25, 9.695, 12.628], [3.892, 2.138, 5.915], [4.679, 3.568, 7.927], [0.535, 7.675, 8.273], [0.061, 2.708, 6.464], [8.059, 3.391, 11.71], [7.195, 4.681, 5.965], [7.486, 8.92, 6.553], [1.434, 8.998, 8.516], [0.747, 5.16, 5.453], [0.15, 8.161, 12.157], [3.81, 9.864, 6.092], [10.503, 7.108, 9.716], [7.464, 0.708, 11.058], [8.414, 8.423, 10.762], [3.166, 1.881, 12.369], [7.202, 4.192, 7.503], [10.064, 4.243, 6.114], [9.1, 6.034, 11.806], [4.9, 5.809, 11.492], [5.148, 2.332, 8.855], [7.341, 6.294, 5.904], [0.371, 0.977, 8.719], [4.341, 3.019, 12.755], [2.137, 0.203, 10.446], [2.702, 7.331, 5.58], [9.688, 4.899, 7.566], [8.979, 2.593, 8.539], [5.714, 4.137, 5.487], [4.131, 4.504, 12.126], [4.552, 7.229, 12.207], [8.23, 5.006, 9.711], [9.943, 1.676, 7.588], [6.411, 9.136, 12.543], [5.21, 1.019, 7.869], [4.275, 10.162, 11.702], [10.099, 1.568, 24.521], [3.087, 10.502, 20.845], [3.631, 7.26, 15.245], [1.35, 3.962, 22.505], [3.102, 5.379, 22.987], [1.349, 2.716, 24.093], [8.355, 7.961, 24.096], [4.329, 3.427, 16.265], [6.601, 5.38, 22.986], [8.322, 4.56, 20.335], [6.601, 10.636, 20.928], [8.011, 8.484, 19.336], [9.992, 10.536, 20.889], [2.988, 1.054, 18.582], [4.654, 10.111, 18.49], [8.361, 9.21, 22.514], [10.5, 4.634, 15.825], [1.351, 6.489, 22.706], [10.102, 10.625, 22.999], [1.353, 9.211, 22.513], [0.939, 3.695, 20.393], [9.979, 8.153, 19.079], [10.105, 9.257, 24.476], [3.101, 9.259, 24.469], [8.351, 2.714, 24.091], [3.099, 4.011, 24.462], [2.542, 9.122, 15.806], [6.212, 7.149, 16.2], [10.1, 4.01, 24.467], [4.85, 1.241, 22.703], [2.055, 6.662, 17.656], [1.659, 2.224, 19.387], [7.083, 2.816, 20.342], [7.12, 7.85, 14.626], [4.862, 9.611, 20.432], [5.174, 3.498, 20.464], [4.852, 6.493, 22.698], [3.582, 9.1, 13.874], [6.598, 4.01, 24.457], [8.131, 6.409, 19.389], [3.099, 10.627, 22.996], [8.382, 1.172, 20.38], [3.106, 6.816, 24.515], [6.425, 5.279, 20.96], [8.353, 1.237, 22.707], [6.175, 8.036, 20.218], [4.903, 6.922, 17.9], [3.572, 5.052, 20.645], [3.1, 1.571, 24.518], [5.509, 5.047, 16.029], [1.348, 1.239, 22.708], [4.848, 3.967, 22.503], [6.6, 10.628, 22.995], [9.706, 2.796, 20.425], [6.602, 6.817, 24.514], [5.14, 8.944, 16.374], [8.356, 3.961, 22.505], [8.353, 6.49, 22.703], [6.961, 4.276, 17.36], [4.95, 6.441, 19.816], [4.849, 2.716, 24.087], [4.854, 7.963, 24.093], [10.101, 6.815, 24.519], [10.102, 5.376, 22.991], [10.16, 5.271, 20.882], [1.352, 7.962, 24.098], [10.24, 7.981, 16.053], [6.603, 9.259, 24.467], [2.081, 9.761, 18.311], [4.852, 9.215, 22.511], [6.598, 1.57, 24.516], [3.576, 8.443, 17.57], [7.406, 8.363, 17.502], [4.432, 2.073, 19.46], [3.28, 8.417, 14.908], [6.92, 10.512, 14.874], [10.212, 9.148, 16.196], [5.568, 4.572, 18.756], [8.053, 10.596, 18.77], [8.68, 4.12, 18.37], [2.073, 5.399, 17.829], [0.512, 3.71, 15.326], [3.566, 7.985, 19.853], [4.103, 2.981, 14.357], [6.06, 2.537, 16.776], [2.623, 0.59, 14.494], [1.166, 9.105, 20.203], [1.012, 2.784, 14.819], [3.222, 1.661, 16.644], [4.497, 5.983, 9.899], [0.892, 10.444, 13.462], [9.693, 6.26, 17.846], [6.495, 10.57, 16.984], [1.115, 4.909, 18.607]]}, "run_times": ["melt and quench of 2 cells with the learned potential PET-MAD, 64 runs (166 atoms): 3,452 to 7,091 s each on 4 vCPUs (AMD EPYC).", "r²SCAN relaxation in VASP, 126 runs (166 atoms): 1,033 to 8,499 s each on 16 vCPUs (AMD EPYC, Intel Xeon).", "HSE06 single point in VASP, 4 runs (166 atoms): 1,476 to 3,916 s each on 16 vCPUs (AMD EPYC)."]}